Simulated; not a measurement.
{"formula": "Mn(CO3)(SO4)", "space_group": "P2_1/m", "property": "effective masses", "method": {"name": "r²SCAN+U+rVV10 without spin–orbit coupling or phonons, as the bare bands' conductivity masses, averaged over each edge's carriers at 300 K", "program": "The DFT code and BoltzTraP2 26.3.1"}, "notes": ["The layers lie in the ab plane.", "A carrier's mass is the harmonic mean over directions.", "The distance to the next band is the least at one k-point, among the states within 0.1 eV of the edge.", "The moments are held in their order, which a real crystal may have lost at 300 K. Another order, even of nearly the same energy, can halve or double a heavy mass.", "Values are capped at 50 mₑ. A heavier mass is only rough, and the interpolation's noise can make it far too light.", "These masses can depend strongly on the U, and with the same U two codes differed by a quarter in one of our tests. Real carriers in such a crystal may hop as small polarons, which are left out.", "Coordinates of k are in the reciprocal axes of the conventional cell.", "The remaining notes are on the crystal's structure and ground state.", "In our tests on oxides, the gap in r²SCAN with a U missed measured ones by 0.5 eV on average, and was about as often too wide as too narrow.", "r²SCAN+U+rVV10 can choose the wrong magnetic order, or give one to a crystal that really has none."], "caution": "Some of these results are doubtful; see the notes after them.", "structure": {"cell": {"a": 4.977, "b": 6.097, "c": 7.828, "beta": 96.38}, "sites": [["Mn", "2e", 0.208, 0.25, 0.3081], ["C", "2e", 0.2884, 0.25, 0.0219], ["S", "2e", 0.7355, 0.25, 0.5846], ["O", "2e", 0.0473, 0.25, 0.0807], ["O", "2e", 0.335, 0.25, 0.8749], ["O", "2e", 0.4418, 0.25, 0.5285], ["O", "2e", 0.4726, 0.25, 0.1601], ["O", "2e", 0.8805, 0.25, 0.4322], ["O", "4f", 0.1902, 0.5611, 0.3022]], "relaxed_in": "r²SCAN+U+rVV10 (U = 1.7 eV on Mn)", "starting_structure": "a calculated one from the Alexandria database"}, "values": {"electron_mass_mₑ": 0.96, "electron_masses_by_direction_mₑ": {"along b": 0.32, "at 6° from c": "over 50", "at 6° from the normal to the bc plane": "over 50"}, "electron_mass_within_layers_mₑ": 0.64, "electron_density_of_states_mass_mₑ": 6.6, "effective_density_of_conduction_states_at_300_K_per_cm3": 4.3e+20, "conduction_bottom_at": "zone-boundary point k = (0.5, 0, −0.5)", "distance_to_the_next_conduction_band_of_its_spin_eV": 1.06, "hole_mass_mₑ": 11, "hole_masses_by_direction_mₑ": {"at 2° from the normal to the bc plane": 4.2, "at 2° from c": 30, "along b": "over 50"}, "hole_mass_within_layers_mₑ": 8.4, "hole_density_of_states_mass_mₑ": 13, "effective_density_of_valence_states_at_300_K_per_cm3": 1.2e+21, "valence_top_at": "zone-boundary point k = (0, 0, 0.5)", "distance_to_the_next_valence_band_of_its_spin_eV": 0.11}, "ground_state": {"method": "r²SCAN+U+rVV10", "program": "dft", "energy_above_hull_meV_per_atom": 111, "magnetic_order": "antiferromagnetic"}, "notes_on_the_results": {"notes": ["Electrons, whose edge lies at the zone-boundary point k = (0.5, 0, −0.5): 0.32 mₑ along b, 82 at 6° from c and 140 at 6° from the normal to the bc plane, with a harmonic mean of 0.96. Within the layers the mass runs from 0.32 mₑ along b to 130 along a, with a harmonic mean of 0.64. Their density-of-states mass, with all bands and valleys, is 6.61 mₑ. At the edge's own wavevector, the next band of its spin lies 1.17 eV higher. Among the states within 0.1 eV of the edge, that vertical distance falls to about 1.06 eV.", "Holes, whose edge lies at the zone-boundary point k = (0, 0, 0.5): 4.20 mₑ at 2° from the normal to the bc plane, 29.7 at 2° from c and 1400 along b, with a harmonic mean of 11.0. Within the layers the mass runs from 4.21 mₑ along a to 1400 along b, with a harmonic mean of 8.40, or 7.77 with the heavier counted as 50. Their density-of-states mass, with all bands and valleys, is 13.2 mₑ. At the edge's own wavevector, the next band of its spin lies 0.20 eV lower. Among the states within 0.1 eV of the edge, that vertical distance falls to about 0.11 eV.", "HSE06 puts the conduction bottom at Γ, so the electrons' masses may differ from these.", "The gap of these bands, 0.95 eV, is well under HSE06's, 2.17, but HSE06 can overstate the gaps of such compounds, so either may be the nearer.", "The remaining notes are on the crystal's structure and ground state.", "In rougher runs, whose k-points may differ, another magnetic order lies only 1.4 meV per Mn above the one that is given, and has a gap in r²SCAN+U+rVV10 that is about 0.4 eV wider."], "on_the_method": {"known_error": "We have no test on magnets or on bands as narrow as its holes', whose masses depend strongly on the functional and the U, and whose real carriers often hop as small polarons."}}, "run_times": {"this_property": ["r²SCAN+U+rVV10 single point with band energies, 6 runs (20 atoms, 180 k-points, spin-polarised): from 24 s (bands at 1 k-point) to 90 s (bands at 320 k-points) on 16 vCPUs, summing to 6.0 min.", "BoltzTraP2, band interpolation and Boltzmann transport (20 atoms, 8 bands, 579 irreducible k-points): 7 s on 4 vCPUs (AMD EPYC).", "Together these used 97 vCPU-minutes."]}}